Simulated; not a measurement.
{"formula": "FeCo5", "space_group": "C2/m", "property": "orbital make-up of the electronic states", "method": {"name": "r²SCAN, with Löwdin's projections of the states", "program": "our DFT code", "known_error": "In our tests on 61 crystals, our DFT code and VASP agreed within 0.05 eV on a centre and 1 point on a share nine times in ten, but another choice of orbitals often changes a share by 10 to 60% of itself, and typically moves a centre by 0.1 eV, or by 0.3 for an early metal's d and 0.7 for a metal's p."}, "notes": ["Our DFT code projects the states on free atoms' orbitals, made orthogonal by Löwdin's method, and our own script averages over energy, so counts and shares are approximate.", "A shell's centre is the mean energy of the middle 80% of its filled states, over all its element's atoms, and its marks are the means around their 10% and 90% points. Its count includes its share of the bonds, so a formally empty shell has one too.", "Energies are from the Fermi level, and states are counted down to −12 eV. A shell may have gaps between its marks, so its centre is a mean and needn't be a level. Weight in a distant band can pull a mark far out, and the centre too.", "Densities of states are of both spins, and are converged to about 5%, except beside narrow peaks and in dips. Those at the Fermi level are averaged over about 0.1 eV, so beside a steep edge they take in its tail.", "The rest of the states lies in shells that aren't named, such as most elements' outer s, or in no orbital, as between the atoms. Most metals' empty p shells aren't projected on, so their neighbours' counts and shares take in part of that weight.", "The remaining notes are on the crystal's structure and ground state.", "r²SCAN puts the magnetic metals Cr, Fe and Co too low in energy beside many of their compounds, so one that has been made can seem unstable, most of all where that element is among its competing phases.", "r²SCAN can give a metal moments that are too large, or that the real one lacks, and can choose the wrong order."], "caution": "The crystal's structure or ground state is in some doubt; see the notes after the results.", "structure": {"cell": {"a": 4.32, "b": 7.504, "c": 4.314, "beta": 109.56}, "sites": [["Fe", "2a", 0, 0, 0], ["Co", "2d", 0, 0.5, 0.5], ["Co", "4g", 0, 0.3337, 0], ["Co", "4h", 0, 0.169, 0.5]], "relaxed_in": "r²SCAN", "starting_structure": "a calculated one from the Alexandria database"}, "values": {"filled_shells": {"Fe 3d": {"electrons_per_atom": 6.7, "centre_eV": -2.97, "lower_mark_eV": -5.1, "upper_mark_eV": -1.0}, "Co 3d": {"electrons_per_atom": 7.8, "centre_eV": -2.83, "lower_mark_eV": -4.9, "upper_mark_eV": -0.9}}, "states_at_the_fermi_level_per_eV_per_atom": 0.69, "mean_states_per_eV_per_atom_in_ranges_from_the_fermi_level": {"−1.5 to 0 eV": 1.05, "−0.3 to 0 eV": 0.71, "0 to 0.3 eV": 0.67, "0 to 1.5 eV": 1.02}, "shares_at_the_fermi_level_percent": {"Co 3d": 72, "Fe 3d": 14, "the rest": 14}, "states_at_the_fermi_level_per_eV_per_atom_of_its_element": {"Fe 3d": 0.56, "Co 3d": 0.6}}, "ground_state": {"method": "r²SCAN", "program": "our DFT code", "energy_above_hull_meV_per_atom": 71, "magnetic_order": "ferromagnetic"}, "notes_on_the_results": {"notes": ["Within 1.5 eV of the Fermi level the density of states, per eV and atom and averaged over about 0.1 eV, is highest (1.98) at the lower end of that range. Within 1.5 eV of the Fermi level it is lowest (0.66) at +0.15 eV.", "The remaining notes are on the crystal's structure and ground state.", "Another structure of this formula, one from Alexandria in space group Cmmm, lies 12 meV per atom below the crystal."]}, "run_times": {"this_property": ["Our DFT code, r²SCAN single point with density of states (6 atoms, 900 k-points, 5,184-point k-mesh for the density of states, spin-polarised): 61 s on 16 vCPUs (AMD EPYC)."]}}